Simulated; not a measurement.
{"property": "adsorption energy", "adsorbate": "NH2", "adsorbate_name": "amino radical", "adsorbate_formula": "H2N", "surface": "bare hexagonal La₂O₃(0001)", "series": ["Adsorption of NHx on bare hexagonal La₂O₃(0001), changing the number of H", "Adsorption of the radicals CH3, NH2, OH and F on bare hexagonal La₂O₃(0001), changing the element", "Adsorption of NH2 on bare oxides, changing the oxide", "Adsorption of NH2 on hexagonal La₂O₃(0001), changing how the surface is ended"], "definition": "The energy of the slab with one adsorbate, less those of the relaxed clean slab and the free adsorbate, so that a negative one means binding. It has no zero-point, thermal or spin–orbit term.", "method": "Plane-wave PAW DFT, with a dipole correction and Gaussian smearing of 0.01 eV, extrapolated to none. r²SCAN+rVV10 relaxed the slabs at a cutoff of 570 eV with the Γ point. rev-vdW-DF2, RPBE-D3, HSE06-D3 and ωB97M-V are self-consistent single points on those structures, at 510 eV (570 for ωB97M-V). D3 is the dftd3 library's, with zero damping for RPBE and Becke–Johnson damping for HSE06. The free adsorbate is in a box, at Γ. The DFT code's cutoffs are the middle of a smooth edge, and its single points have its search for lower electronic states. Its runs with the adsorbate are spin-polarised, with the total moment held.", "slab": "The slab was cut from the bulk crystal, with 2 layers of five planes, of which the lowest is held. Its back is bare and relaxed. Its cell has 54 O and 36 La, and one adsorbate on one side, which is 0.83 per nm².", "search": "The learned potential PET-MAD with D3 proposed poses from 80 starts and 24 further moves. DFT took a few steps in 11 trials, and went on to relax 5. The search was for the whole molecule, and didn't look for its reactions, whose products may lie much lower. Starts were put in contact, so a barrier may lie between the gas and a structure here.", "known_errors": "Against 25 measured energies of small molecules on bare MgO, TiO₂ and ZnO, r²SCAN+rVV10 passed our check. It missed them by 0.12 eV on average (20% of their mean), always binding too strongly, and changes between like cases by 0.08 eV (23%). The other methods' errors in the energies were 9% in rev-vdW-DF2, 17% in RPBE-D3, 24% in HSE06-D3 and 19% in ωB97M-V. None of those adsorbates was a radical or a reactive fragment, so this case counts as unchecked. In 76 adsorptions of molecules on silicon and, less often, its oxide and nitride, mostly weak ones, the mean differences from our values corrected to CCSD(T) were 8% (0.05 eV) for r²SCAN+rVV10, 10% for rev-vdW-DF2, 12% for ωB97M-V, 15% for RPBE-D3 and 17% for HSE06-D3. In 70 random cases, two searches that were at least as thorough as this one differed by over 0.05 eV in five (by up to 1.2 eV, or about 50%), and in a sixth only one of them found a minimum with the molecule whole. So a lower structure is missed in a few per cent or more. In 25 cases, 1.3 to 2 times the area moved the energy by 0.02 eV on average (1%), and 0.19 at most. In 27 cases on nine crystalline faces, a slab half as thick again moved it by 0.01 eV on average (1%) and 0.08 at most, but on rutile TiO₂(110) the thickness moved it by up to 0.3 eV (12%).", "adsorption_energy_eV": {"r²SCAN+rVV10": -0.67, "rev-vdW-DF2": -0.73, "RPBE-D3": -0.62, "HSE06-D3": -0.63, "ωB97M-V": -0.56}, "agreement": "The 5 functionals agree on the sign. They span 0.17 eV, or 25% of r²SCAN+rVV10's value.", "in_r²SCAN+rVV10": {"geometry": {"about": "A bond here is a distance within 0.4 Å of the sum of two covalent radii, or 0.3 Å with H.", "binding": "Its N is bonded to 1 La of the surface.", "bonds_to_the_surface": {"adsorbate N (which had bonds to 2 H) to surface La (which had bonds to 6 O)": {"ang": [2.62], "bond_index_ICOBI": [0.38]}}, "height_of_its_lowest_N_over_the_outermost_O_ang": 1.98, "its_most_changed_bonds_free_and_adsorbed_ang": {"N–H": [[1.026, 1.021], [1.026, 1.021]]}, "angles_free_and_adsorbed_deg": {"at its bonded N": [[102.8], [104.9]]}, "largest_move_in_the_slab_but_for_H_ang": {"O": 0.08}, "shortest_distance_to_its_periodic_images_ang": 10.17}, "parts_of_the_energy_eV": {"straining_the_slab": 0.07, "straining_the_adsorbate": 0.01, "joining_the_two_in_those_shapes": -0.75}, "rVV10's_term_within_the_whole_eV": -0.1, "bader_charges_e": {"net_on_the_adsorbate's_atoms": -0.11, "at_its_closest_bonds_before_and_after": {"adsorbate N (which had bonds to 2 H)": [-0.67, -0.82], "surface La (which had bonds to 6 O)": [2.09, 2.1]}}, "dipole_of_the_free_adsorbate_debye": 1.77, "shift_of_the_vacuum_level_on_adsorption_eV": -0.2, "moments_muB": {"free_adsorbate": 1.0, "clean_slab": 0.0, "slab_with_the_adsorbate": 1.0, "of_which_on_the_adsorbate_by_hirshfeld": 0.79}, "vibrations": {"about": "Harmonic and unscaled. The slab is fixed. Modes against the surface are rough, and those under 100 cm⁻¹ aren't listed.", "free_per_cm": [3455, 3361, 1531], "adsorbed_per_cm": [3518, 3420, 1529, 556, 353, 245, 239, 131], "change_of_zero_point_energy_on_adsorption_eV": 0.1}, "structure": {"about": "In Å, from the slab's nearest atom, with z along the outward normal.", "cell_ang": [[11.786, 0.0, 0.0], [-5.893, 10.207, 0.0], [0.0, 0.0, 27.0]], "adsorbate": ["N -1.37 -0.79 1.93", "H -1.38 0.14 2.36", "H -0.57 -1.26 2.35"], "nearest_atoms_of_the_slab": ["O 0.00 0.00 0.00", "La -2.02 -1.17 -0.58", "O -4.01 -0.01 -0.11", "O -2.01 -3.46 -0.11", "La 1.94 -1.18 -0.67", "La -0.05 2.27 -0.66", "O 1.91 -3.43 -0.01", "O -2.02 3.37 -0.01", "La -0.04 -4.57 -0.66", "La -3.98 2.25 -0.66"]}}, "orbital_levels_from_the_vacuum_eV": {"about": "A thin slab's edges differ from a thick crystal's, and may be those of either face. An empty level within 1.2 eV of the vacuum is left out.", "r²SCAN+rVV10": {"clean_slab_over_the_whole_zone": {"highest_filled": -5.74, "lowest_empty": -1.34}, "free_adsorbate": {"highest_filled": -7.51, "lowest_empty": -3.56}, "clean_slab_on_the_mesh": {"highest_filled": -5.81, "lowest_empty": -1.34}, "with_the_adsorbate_on_the_mesh": {"highest_filled": -5.59, "lowest_empty": -3.48, "shares_of_those_on_the_adsorbate": [0.01, 0.77]}}, "HSE06": {"clean_slab_over_the_whole_zone": {"highest_filled": -6.36}, "free_adsorbate": {"highest_filled": -8.4, "lowest_empty": -3.23}, "clean_slab_on_the_mesh": {"highest_filled": -6.44}, "with_the_adsorbate_on_the_mesh": {"highest_filled": -6.2, "lowest_empty": -3.08, "shares_of_those_on_the_adsorbate": [0.01, 0.79]}}}, "runs_below": "They are those on the slab with its adsorbate, and any that ran out of memory. The references' had like inputs, and are left out with their warnings. The first steps were stopped after six on purpose, which the DFT code can call a failure.", "run_times": ["search for poses with the learned potential PET-MAD-S 1.6.0 and D3 (93 atoms): 471 s on 16 vCPUs (Intel Xeon).", "r²SCAN+rVV10 first steps from several poses in the DFT code, 3 runs (93 atoms): 270 to 1,462 s each on 8 vCPUs (AMD EPYC, Intel Xeon).", "r²SCAN+rVV10 relaxation, 5 runs (93 atoms): 209 to 299 s each on 8 vCPUs (AMD EPYC).", "r²SCAN+rVV10 forces at displaced structures, for vibrations, in the DFT code (93 atoms): 635 s on 8 vCPUs (AMD EPYC).", "r²SCAN+rVV10 single point (93 atoms): 220 s on 8 vCPUs (AMD EPYC).", "rev-vdW-DF2 and RPBE single points (93 atoms): 571 s on 8 vCPUs (Intel Xeon).", "HSE06 single point (93 atoms): 702 s on 8 vCPUs (AMD EPYC).", "run in the DFT code that needed more memory: 1,736 s on 8 vCPUs (Intel Xeon).", "ωB97M-V single point (93 atoms): 2,189 s on 16 vCPUs (AMD EPYC)."]}